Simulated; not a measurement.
{"formula": "AgCu2PS4", "space_group": "Pmn2_1", "property": "point defect", "of": {"defect": "As on S's site", "site": ["S", "4b", 0.2204, 0.6624, 0.6334]}, "method": {"name": "r²SCAN supercell at one k-point, searched from several starting structures in PBEsol, corrected for its size, and set against HSE06's band edges", "program": "VASP 6.6.1, with our DFT code for the band edges and the permittivity, our DFT code for the search for higher spins, and pydefect 0.10.1 for the correction", "known_error": "Twenty-four acceptors' levels were 0.26 eV from measured ones on average, and mostly too deep; formation energies were 0.5 eV off for Schottky and Frenkel pairs, nearly all in halides, and a like calculation of neutral oxygen vacancies was 0.8 eV off."}, "notes": ["The remaining notes are on the crystal's structure and ground state.", "r²SCAN puts Cu's and Ag's filled d levels too high, so such a compound's gap is typically 0.6 to 1.1 eV too narrow, and can close."], "caution": "Some of these results are doubtful; see the notes after them.", "values": {"host_band_gap_eV": 2.42, "stable_charges": null, "transition_levels": [{"charges": "0/-1", "above_valence_band_eV": null, "below_conduction_band_eV": null}], "formation_energy_with_fermi_level_at_valence_band_top_eV": {"0": null, "-1": 2.06}, "formation_energy_with_fermi_level_in_mid_gap_eV": 0.85, "growth_for_these_energies": {"favours_the_defect": "most", "chemical_potentials_from_elements_at_0_K_eV": {"As": 0.0, "S": -0.51}, "in_equilibrium_with": ["elemental Ag", "elemental As", "solid Cu₃PS₄ from the Materials Project", "solid Cu₂P₇ from the Materials Project"]}, "unpaired_electrons": {"0": 1, "-1": 0}}, "structure": {"cell": {"a": 7.634, "b": 6.267, "c": 6.176}, "sites": [["Ag", "2a", 0, 0.1481, 0], ["Cu", "4b", 0.2486, 0.3189, 0.501], ["P", "2a", 0, 0.813, 0.5087], ["S", "2a", 0, 0.1344, 0.5936], ["S", "2a", 0, 0.7789, 0.1741], ["S", "4b", 0.2204, 0.6624, 0.6334]], "relaxed_in": "r²SCAN", "starting_structure": "a calculated one from the Materials Project"}, "ground_state": {"method": "r²SCAN", "program": "our DFT code", "energy_above_hull_meV_per_atom": 0, "magnetic_order": "none"}, "notes_on_the_results": {"notes": ["Charges from +3 to −1 were calculated, in a supercell of 64 atoms whose images lie 11.6 Å apart. There, at one mean-value k-point, away from Γ, VASP relaxed 14 defect structures with PBEsol, and then, with r²SCAN, the best at each charge that the defect held. A relaxation stops, often at its first step in the second functional, once it is predicted to gain under 4 meV more in the first or 8 meV in the second, and that gain is counted. One that runs out of steps may have up to 50 meV left. The size correction (after Kumagai and Oba) uses a static permittivity of 9.3 to 9.8 by axis. Of three sites it is on the one that is lowest at a charge of −1, by 0.07 and 0.10 eV in PBEsol. Its other charges were started only there, and on another site its levels may differ.", "Aligned by the mean electrostatic potential, HSE06's valence-band top lies 0.68 eV below r²SCAN's, and its conduction-band bottom 0.20 eV above r²SCAN's, whose gap is 1.53 eV with the supercell's settings. Unless it is said below, a deep level stays put while those edges move, so its depth changes by that edge's shift.", "It isn't clear whether one of its orbitals shifts with a band edge from r²SCAN to HSE06, which leaves its acceptor level (between 0.38 and 1.07 eV above the valence-band top) unsettled.", "At a charge of −1, it has 1 P at 2.20 Å, 2 Cu at 2.33 Å and 1 Ag at 2.50 Å, where S had 1 P at 2.08 Å, 2 Cu at 2.29 to 2.31 Å and 1 Ag at 2.58 Å. At a charge of 0, with one unpaired electron and 54% of the atoms' spin on one As, two Cu and one Ag, it has 1 P at 2.24 Å, 2 Cu at 2.30 to 2.36 Å and 1 Ag at 2.58 Å, where S had 1 P at 2.08 Å, 2 Cu at 2.29 to 2.31 Å and 1 Ag at 2.58 Å.", "Where a closed shell's last filled and first empty orbitals lay close in energy and were at least partly localised, our DFT code relaxed it in r²SCAN both without spin and as a triplet. For the charge of +1, where they lay 0.13 eV apart, the triplet was then relaxed in VASP too, and there it lies no higher or lower than the closed shell. So the spin at +1 is unsure in r²SCAN. No state with opposed spins and no net moment was sought.", "At a charge of 0 the defect can capture an electron from the conduction-band bottom, which frees 1.35 eV. Its luminescence isn't settled, since its level (0/−1) turns on whether one of its orbitals moves with a band edge, which is in doubt, so these numbers are only for information. The atoms then move, by 1.5 amu^½ Å in mass-weighted distance, and give 0.12 eV to phonons, so the emission peaks at 1.23 eV. Of that relaxation, 0.04 eV is the correction for the cell's size, mostly for the ions' polarisation beyond it. The motion and its forces are only those within the cell. They relax too little within the cell for the phonons' energy to be told from noise, but by a classical estimate the band is 0.19 eV wide at half its height at 300 K. As it came, that energy is 40 meV, for a Huang–Rhys factor of 3.0, which is only for information. The two states' parabolas cross 3.2 eV up, which is the classical barrier to capture without light. Any error in HSE06's gap passes into these energies.", "This method gives each carrier all of its band edge's move from r²SCAN to HSE06, or none of it, though a carrier may really take a part. Carriers that several atoms near the defect share are given none, which may leave the calculated state too low at a charge of 0. Carriers in a wide orbital are given all of it, which raises the calculated state by 1.4 eV at a charge of +1, and may be too much. So the energy at a charge of +1 or 0 turns on that, and isn't settled. That leaves the list of stable charges and the level (0/−1) unsettled.", "These numbers aren't settled, and are only for information. Counted from the valence-band top, the runs put the level (0/−1) at 1.07 eV.", "With the Fermi level less than 0.36 eV below the conduction-band bottom its energy is below zero, so it would form until it had pushed the Fermi level back.", "Only the nearest neighbours are listed, so longer bonds may be left out. HSE06 often makes so wide a gap too narrow, by a few tenths of an eV or, in the widest, by over 2 eV, so levels may lie further from one edge or both than is given, and one just inside the true gap may be missed. The edges' error also passes into the formation energies of charged states, and of those with a shallow or localised carrier.", "With two or more holes, this defect may have a lower structure than the search found, since the atoms around it can then bond or move in more ways than were tried. So the values that this is likeliest to change aren't given, and the others are for the structures that were found."]}, "run_times": {"this_property": ["Our DFT code, r²SCAN single point (16 atoms, 36 k-points): 14 s on 4 vCPUs (AMD EPYC).", "Our DFT code, HSE06 single point with band energies (16 atoms, 36 k-points, bands at 4 k-points): 96 s on 16 vCPUs (AMD EPYC).", "Our DFT code, r²SCAN single point with band energies (16 atoms, 64 k-points, bands at 4 k-points): 18 s on 4 vCPUs (AMD EPYC).", "Our DFT code, r²SCAN DFPT Γ-point phonons, permittivity and Born charges with their ground state (16 atoms, 54 k-points, 54-point k-mesh for the density and further k-points of its own for the field's response): 81 s on 16 vCPUs (AMD EPYC).", "pydefect, finite-size charge corrections, 18 runs: 2 to 3 s each on 4 vCPUs, summing to 38 s.", "Our DFT code, r²SCAN relaxation of a supercell's atoms, to compare its spins, 2 runs (64 atoms, 1 k-point): 66 s (2 steps) and 4.0 min (spin-polarised, 4 steps) on 4 vCPUs (Intel Xeon).", "Its runs, timed or not, include those on the perfect crystal, and any on an element, but not those behind its hull of competing phases."]}}